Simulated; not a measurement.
{"formula": "Au4GaGe", "space_group": "P2/m", "property": "plasma frequency and Fermi velocity", "method": {"name": "r²SCAN", "program": "The DFT code and BoltzTraP2 26.3.1", "known_error": "In our tests on 28 metals, its plasma frequencies missed the measured ones by 13% in the median and were mostly too high, most of all in the magnets Fe and FeSn, at 1.7 and 2.6 times the measured."}, "notes": ["BoltzTraP2 interpolated the bands from 3878 irreducible k-points. The sums over the Fermi surface are at 300 K, without spin–orbit coupling. The plasma frequency is Drude's, unscreened. All electrons are taken to have one mean free path λ, which isn't calculated. Correlations that make electrons heavier are left out."], "structure": {"cell": {"a": 3.894, "b": 3.497, "c": 7.953, "beta": 90.04}, "sites": [["Au", "2m", 0.1017, 0, 0.6707], ["Au", "2n", 0.3924, 0.5, 0.1664], ["Ga", "1a", 0, 0, 0], ["Ge", "1h", 0.5, 0.5, 0.5]], "relaxed_in": "r²SCAN", "starting_structure": "a calculated one from the Alexandria database"}, "values": {"plasma_frequency_eV": 6.38, "rms_fermi_velocity_1e5_m_per_s": 9.79, "resistivity_times_mean_free_path_1e-16_ohm_m2": 12.5, "lowest_plasma_frequency_eV": 5.81, "highest_plasma_frequency_eV": 6.69, "resistivity_times_mean_free_path_along_best_axis_1e-16_ohm_m2": 11.2, "resistivity_times_mean_free_path_along_worst_axis_1e-16_ohm_m2": 15.3}, "ground_state": {"method": "r²SCAN", "program": "dft", "energy_above_hull_meV_per_atom": 88, "magnetic_order": "none"}, "notes_on_the_results": {"notes": ["The plasma frequency is 6.69 eV along b, 6.60 at 7° from a and 5.81 at 7° from the normal to the ab plane, with a root mean square of 6.38. On their own k-mesh, these sums have 0.29 states per eV and atom at the Fermi level.", "The resistivity times λ is 11.2 × 10⁻¹⁶ Ω m² along b, 11.8 at 7° from a and 15.3 at 7° from the normal to the ab plane, with a harmonic mean of 12.5."]}, "run_times": {"this_property": ["r²SCAN single point with band energies (6 atoms, 432 k-points, bands at 186 k-points): 37 s on 4 vCPUs (AMD EPYC).", "r²SCAN single point with band energies, 8 runs (6 atoms, 432 k-points): from 9 s (bands at 320 k-points) to 16 s (bands at 1,293 k-points) on 16 vCPUs (AMD EPYC), summing to 97 s.", "BoltzTraP2, band interpolation and Boltzmann transport, 3 runs (6 atoms, 5 bands): from 10 s (186 irreducible k-points) to 15 s (1,358 irreducible k-points) on 4 vCPUs (AMD EPYC), summing to 39 s.", "BoltzTraP2, band interpolation and Boltzmann transport (6 atoms, 5 bands, 3,878 irreducible k-points): 62 s on 32 vCPUs (AMD EPYC).", "Together these used 64 vCPU-minutes."]}}